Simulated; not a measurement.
{"formula": "Au2SnTe", "space_group": "P2_1/m", "property": "optical response and colour of a metal", "method": {"name": "r²SCAN+rVV10", "program": "dft", "known_error": "In our tests on 21 metals, its reflectance near 633 nm missed the measured one by 4 percentage points in the median, but by 19 to 28 in copper, TiN and AuAl₂, and in an earlier test by 38 in VN."}, "notes": ["The spectrum is that of independent particles, without local fields or spin–orbit coupling. The free electrons' damping isn't calculated, but taken as 0.1 eV. The transitions between bands are smeared by 0.1 eV, and their lifetimes, which would smooth peaks and dips, are left out.", "A reflectance is a flat surface's at normal incidence, and the colour is that of its mirror reflection in daylight. They and ε are means over polarisations. The film is free-standing and has that mean ε, and the sunlight is AM1.5G. The sphere is far smaller than the wavelength, and a value for a range is a mean over photon energy.", "r²SCAN+rVV10 puts the filled d bands of Au too high, so any transitions from them begin too low, in a true metal by some tenths of an eV.", "The lowest plasmon is taken as the first energy at which ε₁ rises through zero with an ε₂ under 2, or under 5 if that zero is sharp. The strongest peak of energy loss can lie far higher. Over 8 eV ε₁ often grazes zero, so the plasmon can be many eV wide, and another zero could have counted. Its energy hasn't been tested against measurement."], "structure": {"cell": {"a": 4.668, "b": 7.002, "c": 6.074, "beta": 106.69}, "sites": [["Au", "4f", 0.2347, 0.0525, 0.2286], ["Sn", "2e", 0.5183, 0.25, 0.9494], ["Te", "2e", 0.9698, 0.25, 0.563]], "relaxed_in": "r²SCAN+rVV10", "starting_structure": "a calculated one from the Alexandria database"}, "values": {"unscreened_plasma_energy_of_free_electrons_eV": 4.74, "least_unscreened_plasma_energy_over_polarisations_eV": 1.59, "polarisation_of_plasmon_and_onset": "in the direction in which the crystal conducts best", "lowest_plasmon_eV": 13.14, "interband_onset_eV": null, "reflectance_percent": {"450 nm": 57, "550 nm": 61, "633 nm": 63, "650 nm": 63}, "permittivity_at_633_nm": {"ε1": -2.6, "ε2": 25}, "interband_ε2": {"0.5 eV": 66, "0.75 eV": 36, "1 eV": 30, "1.25 eV": 28, "1.5 eV": 24, "2 eV": 24, "3 eV": 15, "5 eV": 6.5}, "plasmonic_quality_−ε1/ε2_at_633_nm": 0.11, "colour_CIELAB": {"L*": 83, "a*": 0, "b*": 4, "C*": 4}, "sunlight_absorbed_by_an_opaque_piece_percent": 38, "daylight_through_a_10_nm_film_percent": 21, "width_of_hyperbolic_range_eV": 0.46, "absorption_of_a_small_sphere_in_water_um2_per_um3": {"400 to 700 nm": 13, "700 to 1350 nm": 3.0}, "mean_interband_ε2_from_800_to_2500_nm": 34}, "ground_state": {"method": "r²SCAN+rVV10", "program": "dft", "energy_above_hull_meV_per_atom": 105, "magnetic_order": "none"}, "notes_on_the_results": {"notes": ["The free electrons' plasma energy is 4.74 eV (6.3 at 31° from c, 5.1 along b and 1.6 at 48° from a). The plasmon is given for light polarised in the direction in which the crystal conducts best. With the transitions between bands, the lowest plasmon lies at 13.14 eV, where that polarisation's ε₁ rises through zero and ε₂, with the free electrons' part, is 1.2.", "For light polarised in the direction in which the crystal conducts best, the ε₂ of the transitions between bands is already over 1 at 0.3 eV, the lowest energy that is looked at, so no onset is given. A clear window, in which it stays under 1 just above the plasmon, is looked for only where the plasmon lies under 5 eV.", "At 633 nm, by axis, ε is −14 + 22i at 36° from a, −9.9 + 26i along b and 16 + 27i at 53° from c. Depending on the polarisation, the reflectance runs from 54 to 69%, a contrast of 16 points by the unrounded values.", "The absorption of a small sphere of it in water has no strong, clear peak between 0.5 and 5 eV, but rises to 83 μm² per μm³ by 5 eV. The sphere's plasmon needs ε₁ near −3.5 and a small ε₂.", "From 0.52 eV to 0.98 eV the crystal is hyperbolic: ε₁ is negative for one polarisation and positive for another, and in both larger in size than ε₂. The loss matters least at 0.80 eV, where ε is −75 + 57i at 32° from c and 17 + 6.9i at 49° from a. Its lower end is set by the positive ε₁, and just beyond it ε is 12 + 12i at 47° from a. Its upper end is set by the negative ε₁, and just beyond it ε is −40 + 41i at 31° from c."]}, "run_times": {"this_property": ["r²SCAN+rVV10 single point with independent-particle optics (8 atoms, 288 k-points, 144-point k-mesh for the optics, 124 bands, k·p interpolation between the k-points): 45 s on 16 vCPUs (AMD EPYC)."]}}